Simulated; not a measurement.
{"formula": "Ag3Ga11", "space_group": "Cm", "property": "Bader charges", "method": {"name": "r²SCAN, with Bader's analysis of the density", "program": "our DFT code", "known_error": "In our tests on over 100 crystals, our DFT code's and VASP's mean charges of an element differed by 0.01 e in the median, and by about 0.3 e at most, in perchlorates, where our DFT code's match a calculation with all the electrons."}, "notes": ["Sites are numbered by element in the order of the structure's list, and are given only where an element's atoms differ by 0.05 e or more.", "A Bader charge is not an oxidation state: in a salt it's usually smaller, and in an alloy it also counts how the atoms share the space.", "Our own script averages the atoms' charges, and gives any maximum of the density on a bond between two like atoms of a non-metal or metalloid to those atoms.", "Electrons between the atoms, as in an electride, count as an atom's unless the density has a maximum there."], "caution": "The crystal's structure or ground state is in some doubt; see the notes after the results.", "values": {"mean_charges_e": {"Ag": -0.28, "Ga": 0.08}, "charges_of_unlike_sites_e": {"Ag1": -0.34, "Ag2": -0.07, "Ag3": -0.42, "Ga1": -0.03, "Ga2": 0.24, "Ga3": 0.08, "Ga4": 0.06, "Ga5": 0.05, "Ga6": 0.15, "Ga7": 0.02}, "mean_basin_volumes_Å3": {"Ag": 20.3, "Ga": 18.7}}, "structure": {"cell": {"a": 10.527, "b": 8.458, "c": 6.451, "beta": 112.12}, "sites": [["Ag", "2a", 0, 0, 0], ["Ag", "2a", 0.3009, 0, 0.1004], ["Ag", "2a", 0.6008, 0, 0.2147], ["Ga", "2a", 0.1595, 0, 0.4426], ["Ga", "2a", 0.4259, 0, 0.7737], ["Ga", "2a", 0.7748, 0, 0.6471], ["Ga", "4b", 0.2752, 0.256, 0.3989], ["Ga", "4b", 0.2078, 0.3365, 0.9497], ["Ga", "4b", 0.4685, 0.2587, 0.2311], ["Ga", "4b", 0.5298, 0.3361, 0.6655]], "relaxed_in": "r²SCAN", "starting_structure": "a calculated one from the Open Quantum Materials Database"}, "ground_state": {"method": "r²SCAN", "program": "our DFT code", "energy_above_hull_meV_per_atom": 95, "magnetic_order": "none"}, "notes_on_the_results": {"notes": ["The remaining notes are on the crystal's structure and ground state.", "The crystal's relaxation moved far from the starting structure."]}, "run_times": {"this_property": ["Our DFT code, r²SCAN single point with Bader charges (14 atoms, 336 k-points): 78 s on 16 vCPUs (Intel Xeon)."]}}